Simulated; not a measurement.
{"material": "amorphous SiO₂/largely crystalline HfO₂ with an oxide layer of 75% Ba and 25% Tb", "family": "dipole layers between amorphous silica and largely crystalline hafnia", "design": {"dopant": "Tb", "codopant": "Ba", "share": 75}, "added_cations_1e14_per_cm2": {"Ba": 5.44, "Tb": 1.81}, "method": "Learned potentials made this structure. NEP89 quenched the two films, and PET-MAD relaxed them, and then, with every mass set to 25 u, melted the middle of the stack at 5000 K, held it at 3200 K for 4.5 ps, cooled it to 1400 K in 9 ps and then to 100 K, and relaxed it. r²SCAN in our DFT code at 500 eV (PAW, Γ point, dipole correction) then relaxed it for up to 12 steps, towards 0.12 eV/Å. Atoms tagged 0 stayed where the potentials put them, and those tagged 2 moved as one body. The undoped stacks' and crystalline oxides' values were calculated beforehand in our DFT code, with the same PAW files. A threshold shift is the vacuum step of a blank, which is the same stack with a layer of HfO₂, less this stack's. The learned potential is poor for open 4f shells, so it melted Y in place of Tb, and only the DFT relaxation tells the two apart. There Tb is trivalent, with its 4f electrons held in the core, so their levels are left out of the gap.", "check_against_measurements": "This method missed its check: for six elements, differences between mean shifts were 0.32 V off, where 0.25 was allowed and predicting no change gives 0.44. That supports a large change's direction, and not its size. The other quantities are unchecked. No measured shift was compared for Ba. No measured shift was compared for Tb.", "limits": "There is no silicon channel, gate metal or fixed charge, and the layer was put at the interface by hand. The potentials have no explicit long-range electrostatics. PET-MAD's energies favour large dipoles more than r²SCAN's do, so it probably exaggerates differences between layers. The slab's free faces can set its gap. The melt's height is fixed by an assumed volume for each oxide, which the added thickness mostly repeats.", "note": "This is one small glass. Its step scatters from glass to glass by 0.6 to 1.2 V, depending on the layer, so only the mean of many is a prediction. A state's shares are as our DFT code divides it among the atoms, and another division would give other shares.", "caution": "Some of these results are doubtful; see the notes after them.", "zero_of_the_shifts": "The blank only adds HfO₂ to HfO₂, which should shift nothing, yet its vacuum step lies 0.26 ± 0.05 V from that of the stack with no layer, for an unknown cause. So the zero of these shifts is unsure by about that much, and those from the blank were mostly more negative than the measured ones.", "threshold_shift_of_all_cells_V": {"mean": -1.059, "standard_error": 0.084, "cells": 127, "mean_from_the_stack_with_no_layer": -0.798}, "r2SCAN": {"vacuum_step_hafnia_less_silica_eV": 0.463, "slab_gap_eV": 4.221, "highest_filled_state_shares": {"Si": 0.0, "O": 0.94, "Hf": 0.03, "Ba": 0.02, "Tb": 0.01}, "lowest_empty_state_shares": {"Si": 0.1, "O": 0.58, "Hf": 0.15, "Ba": 0.16, "Tb": 0.01}, "threshold_shift_V": -0.859, "largest_force_left_eV_per_angstrom": 0.112, "dopants": {"Ba": {"effective_coordination_number": 5.81, "oxygen_bond_angstrom": 2.693, "share_of_its_oxygens_on_Si": 0.67, "share_of_its_oxygens_on_Hf": 0.42}, "Tb": {"effective_coordination_number": 5.79, "oxygen_bond_angstrom": 2.305, "share_of_its_oxygens_on_Si": 0.3, "share_of_its_oxygens_on_Hf": 0.7}}, "Si_O_Si_bridges": 42, "oxygens_on_one_Si": 12, "O_O_bonds": 0}, "structure_from_the_learned_potentials": {"cell_angstrom": [10.5, 10.5, 30.0], "elements": "Si O O Si Si Si Si O O Si Si O Si O O O O O O Si O O Si O O O O Si O Si O Si O O O O O O Si O O O Si O Si O Si Si O Si O Si Si O O Si O O O O O O O Si O Si O O O O O O O O O O Hf O O O O O O Hf Hf O Hf Hf Hf Hf O Hf O O Hf Hf Hf O O O O O O Hf Hf O O O O O O O Hf O O Hf O O O O O Hf O Hf O O O O O O O Hf O Hf O Hf Hf O O O Hf O Hf Hf Ba Ba O O O O O Ba Tb O O Ba O Ba Tb Ba O", "tags": "11100111110010101000110110011010100010101011100001110010100110110111010111121121121111111211121121112122112111212211122121112212122112112111221111111111111111111", "positions_angstrom": [[9.046, 1.605, 13.361], [2.169, 3.396, 12.818], [3.386, 10.463, 11.741], [3.596, 3.694, 6.461], [5.059, 10.08, 8.28], [0.567, 3.704, 12.778], [3.64, 3.698, 12.222], [8.518, 0.558, 12.214], [10.48, 4.57, 13.958], [3.173, 9.1, 10.732], [6.963, 6.134, 8.048], [6.933, 4.547, 8.338], [0.104, 9.377, 10.617], [4.485, 0.013, 5.07], [7.82, 2.541, 13.812], [4.47, 0.942, 7.584], [5.985, 0.566, 11.344], [0.477, 1.61, 7.728], [4.698, 9.013, 7.133], [1.615, 8.083, 6.919], [3.789, 4.173, 10.677], [10.326, 5.844, 9.171], [4.222, 6.594, 6.413], [0.514, 4.589, 11.379], [9.007, 3.764, 9.964], [10.227, 4.294, 7.07], [6.672, 10.283, 8.447], [7.118, 10.264, 12.197], [2.169, 1.949, 15.691], [5.058, 1.201, 6.067], [3.004, 6.526, 14.634], [3.952, 9.093, 5.669], [10.187, 0.102, 9.61], [4.401, 7.62, 5.133], [2.312, 8.982, 5.71], [0.42, 6.954, 6.847], [4.328, 4.846, 13.101], [8.428, 6.353, 7.345], [4.52, 3.273, 9.507], [5.656, 6.439, 7.156], [1.665, 8.987, 10.158], [4.059, 3.789, 8.008], [4.486, 1.105, 11.338], [4.004, 1.776, 9.946], [7.561, 3.398, 9.257], [4.502, 2.638, 5.616], [7.608, 0.792, 7.548], [0.862, 3.185, 7.545], [8.03, 2.126, 8.42], [8.058, 7.599, 10.694], [3.606, 9.282, 15.568], [0.047, 4.398, 9.856], [9.959, 5.845, 7.586], [2.048, 3.235, 6.444], [8.357, 6.51, 11.808], [10.395, 0.1, 7.981], [7.115, 7.033, 9.431], [1.39, 3.783, 8.971], [3.802, 5.15, 5.812], [4.292, 9.513, 9.592], [0.243, 9.439, 12.214], [8.996, 0.065, 7.119], [4.406, 2.266, 12.508], [2.684, 3.254, 16.489], [0.916, 9.347, 7.72], [4.079, 5.341, 14.657], [6.117, 3.129, 10.019], [7.197, 8.813, 11.459], [6.688, 1.162, 6.232], [3.439, 7.868, 11.685], [2.917, 7.122, 7.328], [9.237, 3.836, 17.5], [9.166, 2.384, 20.023], [1.655, 3.15, 20.207], [6.394, 1.488, 20.13], [6.738, 0.148, 24.93], [6.317, 6.367, 16.794], [0.862, 9.406, 16.331], [8.668, 5.924, 23.29], [1.028, 8.349, 20.16], [9.793, 5.322, 20.049], [9.932, 3.884, 22.548], [3.547, 2.816, 17.834], [8.132, 0.91, 18.954], [8.292, 8.15, 19.381], [4.718, 8.212, 19.313], [0.518, 9.613, 18.307], [5.517, 6.394, 20.227], [0.266, 2.244, 21.522], [5.265, 5.724, 23.799], [9.117, 7.51, 21.148], [5.583, 2.215, 21.995], [5.579, 5.888, 14.93], [3.578, 9.315, 23.758], [4.643, 9.081, 17.306], [10.303, 5.816, 21.98], [7.604, 7.502, 22.584], [3.809, 0.149, 20.869], [1.273, 1.046, 18.167], [1.32, 4.041, 16.783], [6.65, 4.725, 24.773], [7.046, 6.596, 18.821], [0.37, 7.425, 23.054], [5.498, 9.766, 23.739], [2.656, 7.434, 19.436], [6.602, 8.244, 20.937], [7.412, 2.59, 22.84], [6.225, 5.978, 22.03], [4.223, 2.715, 20.451], [3.524, 7.555, 21.416], [1.99, 2.387, 22.674], [4.139, 7.092, 17.133], [2.742, 0.459, 22.502], [6.063, 7.795, 23.91], [9.35, 9.92, 20.007], [5.58, 9.97, 20.21], [5.857, 4.506, 17.421], [6.383, 0.18, 22.122], [4.624, 4.011, 22.776], [7.038, 9.681, 18.771], [3.511, 6.456, 24.302], [2.952, 4.102, 21.462], [6.976, 2.025, 17.695], [2.176, 7.765, 16.236], [8.546, 9.181, 23.201], [9.89, 0.716, 22.645], [3.738, 5.464, 19.98], [8.902, 2.311, 24.879], [0.515, 7.121, 15.243], [1.838, 5.55, 22.267], [4.458, 1.202, 23.326], [8.506, 4.132, 19.285], [9.569, 8.029, 17.93], [8.18, 0.84, 23.76], [1.538, 6.665, 17.844], [10.264, 9.242, 21.867], [8.304, 3.967, 23.975], [4.541, 0.38, 18.458], [1.358, 0.634, 20.783], [2.558, 9.022, 18.146], [2.461, 7.583, 23.057], [1.456, 9.514, 22.806], [2.771, 1.411, 19.392], [5.506, 3.015, 18.672], [5.875, 1.729, 15.191], [1.766, 0.226, 13.963], [8.142, 6.22, 16.031], [6.315, 8.457, 16.411], [10.301, 2.308, 12.545], [9.485, 8.243, 10.196], [9.754, 1.0, 14.696], [5.052, 8.148, 13.594], [0.019, 2.099, 16.606], [6.63, 10.136, 13.732], [3.772, 4.01, 15.515], [8.873, 8.968, 15.494], [9.371, 0.399, 17.504], [0.991, 6.923, 12.674], [10.296, 5.74, 16.765], [7.835, 5.046, 13.655], [6.538, 4.25, 19.972]]}, "structure_after_r2SCAN": {"cell_angstrom": [10.5, 10.5, 30.0], "elements": "Si O O Si Si Si Si O O Si Si O Si O O O O O O Si O O Si O O O O Si O Si O Si O O O O O O Si O O O Si O Si O Si Si O Si O Si Si O O Si O O O O O O O Si O Si O O O O O O O O O O Hf O O O O O O Hf Hf O Hf Hf Hf Hf O Hf O O Hf Hf Hf O O O O O O Hf Hf O O O O O O O Hf O O Hf O O O O O Hf O Hf O O O O O O O Hf O Hf O Hf Hf O O O Hf O Hf Hf Ba Ba O O O O O Ba Tb O O Ba O Ba Tb Ba O", "tags": "11100111110010101000110110011010100010101011100001110010100110110111010111121121121111111211121121112122112111212211122121112212122112112111221111111111111111111", "positions_angstrom": [[9.039, 1.593, 13.24], [2.178, 3.309, 12.739], [3.386, 10.454, 11.72], [3.596, 3.694, 6.461], [5.059, 10.08, 8.28], [0.584, 3.644, 12.73], [3.646, 3.669, 12.184], [8.512, 0.55, 12.09], [10.504, 4.461, 13.944], [3.164, 9.094, 10.719], [6.963, 6.134, 8.048], [6.933, 4.547, 8.338], [0.087, 9.362, 10.596], [4.485, 0.013, 5.07], [7.822, 2.557, 13.655], [4.47, 0.942, 7.584], [5.977, 0.535, 11.244], [0.477, 1.61, 7.728], [4.698, 9.013, 7.133], [1.615, 8.083, 6.919], [3.794, 4.168, 10.646], [10.328, 5.841, 9.164], [4.222, 6.594, 6.413], [0.522, 4.586, 11.367], [9.001, 3.772, 9.958], [10.227, 4.294, 7.07], [6.672, 10.283, 8.447], [7.111, 10.267, 12.127], [2.08, 2.017, 15.588], [5.058, 1.201, 6.067], [3.03, 6.555, 14.544], [3.952, 9.093, 5.669], [10.192, 0.109, 9.603], [4.401, 7.62, 5.133], [2.312, 8.982, 5.71], [0.42, 6.954, 6.847], [4.305, 4.836, 13.046], [8.428, 6.353, 7.345], [4.516, 3.259, 9.496], [5.656, 6.439, 7.156], [1.655, 8.991, 10.142], [4.059, 3.789, 8.008], [4.486, 1.087, 11.303], [3.985, 1.765, 9.919], [7.558, 3.396, 9.255], [4.502, 2.638, 5.616], [7.608, 0.792, 7.548], [0.862, 3.185, 7.545], [8.03, 2.126, 8.42], [8.069, 7.598, 10.669], [3.595, 9.298, 15.471], [0.044, 4.396, 9.853], [9.959, 5.845, 7.586], [2.048, 3.235, 6.444], [8.418, 6.512, 11.77], [10.395, 0.1, 7.981], [7.101, 7.022, 9.43], [1.39, 3.783, 8.971], [3.802, 5.15, 5.812], [4.274, 9.502, 9.568], [0.206, 9.387, 12.193], [8.996, 0.065, 7.119], [4.449, 2.256, 12.464], [2.629, 3.29, 16.416], [0.916, 9.347, 7.72], [4.083, 5.351, 14.589], [6.112, 3.104, 9.996], [7.196, 8.792, 11.434], [6.688, 1.162, 6.232], [3.434, 7.851, 11.653], [2.917, 7.122, 7.328], [9.157, 3.863, 17.374], [9.126, 2.421, 19.907], [1.604, 3.176, 20.102], [6.364, 1.498, 20.024], [6.693, 0.162, 24.817], [6.293, 6.391, 16.724], [0.853, 9.402, 16.236], [8.623, 5.938, 23.177], [1.008, 8.377, 20.069], [9.711, 5.331, 19.905], [9.887, 3.898, 22.436], [3.514, 2.809, 17.727], [8.112, 0.919, 18.859], [8.258, 8.168, 19.284], [4.706, 8.222, 19.2], [0.497, 9.63, 18.202], [5.485, 6.388, 20.129], [0.212, 2.266, 21.411], [5.22, 5.738, 23.687], [9.083, 7.517, 21.043], [5.537, 2.243, 21.885], [5.594, 5.874, 14.852], [3.533, 9.329, 23.645], [4.63, 9.117, 17.206], [10.25, 5.832, 21.863], [7.559, 7.516, 22.471], [3.77, 0.153, 20.752], [1.215, 1.068, 18.065], [1.293, 4.088, 16.775], [6.605, 4.739, 24.661], [7.043, 6.586, 18.728], [0.325, 7.439, 22.941], [5.453, 9.78, 23.627], [2.652, 7.481, 19.369], [6.576, 8.25, 20.822], [7.367, 2.604, 22.727], [6.187, 5.99, 21.923], [4.167, 2.72, 20.34], [3.533, 7.569, 21.332], [1.945, 2.401, 22.562], [4.155, 7.11, 17.016], [2.697, 0.473, 22.389], [6.018, 7.808, 23.797], [9.318, 9.93, 19.902], [5.547, 9.982, 20.114], [5.85, 4.507, 17.339], [6.338, 0.194, 22.01], [4.579, 4.025, 22.664], [7.011, 9.697, 18.677], [3.466, 6.469, 24.189], [2.9, 4.11, 21.364], [6.978, 2.064, 17.611], [2.176, 7.755, 16.151], [8.502, 9.195, 23.088], [9.846, 0.73, 22.532], [3.704, 5.484, 19.89], [8.858, 2.325, 24.766], [0.525, 7.071, 15.192], [1.794, 5.564, 22.154], [4.413, 1.215, 23.213], [8.414, 4.148, 19.152], [9.557, 8.019, 17.848], [8.135, 0.854, 23.648], [1.563, 6.713, 17.786], [10.219, 9.258, 21.777], [8.259, 3.981, 23.862], [4.536, 0.416, 18.344], [1.32, 0.657, 20.676], [2.553, 9.061, 18.067], [2.416, 7.597, 22.945], [1.412, 9.528, 22.693], [2.723, 1.421, 19.281], [5.456, 3.01, 18.578], [5.934, 1.818, 15.135], [1.736, 0.202, 13.945], [8.12, 6.291, 15.968], [6.308, 8.488, 16.317], [10.309, 2.269, 12.424], [9.463, 8.259, 10.115], [9.718, 0.991, 14.586], [5.08, 8.16, 13.552], [-0.054, 2.153, 16.492], [6.626, 10.188, 13.664], [3.731, 4.043, 15.454], [8.862, 8.955, 15.388], [9.327, 0.391, 17.389], [1.019, 6.89, 12.653], [10.263, 5.8, 16.827], [7.926, 5.069, 13.666], [6.46, 4.245, 19.901]]}, "notes_on_the_results": {"known_limit": "Where our DFT code holds a lanthanide's 4f shell in the core, it uses pslibrary's PAW files with an added f projector. That projector was set by agreement with VASP, so a repeat in VASP isn't wholly independent. "}, "run_times": ["melt and quench of 2 cells with the learned potential PET-MAD, 64 runs (161 atoms): 2,252 to 5,806 s each on 4 vCPUs (AMD EPYC, Intel Xeon).", "r²SCAN relaxation in our DFT code, 127 runs (161 atoms): 147 to 1,047 s each on 16 vCPUs (AMD EPYC, Intel Xeon).", "HSE06 single point in our DFT code, 4 runs (161 atoms): 501 to 868 s each on 16 vCPUs (AMD EPYC, Intel Xeon)."]}